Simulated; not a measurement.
{"what": "The passage of one Re atom through monolayer h-BN with a 21.8° tilt boundary of pentagons and heptagons, with N–N bonds.", "series": ["Metals through monolayer h-BN with a 21.8° tilt boundary of pentagons and heptagons, with N–N bonds (the metal changes)", "Re through openings in monolayer h-BN (the opening changes)"], "method": "Plane-wave PAW DFT in our DFT code, with a smooth cutoff about 510 eV, Gaussian smearing of 0.01 eV, a dipole correction and a search for lower electronic states at each minimum and top. Structures, and every value that names no other method, are from r²SCAN+rVV10 on Γ alone, at its own lattice constant. The values of HSE06+rVV10, rev-vdW-DF2, RPBE are single points at those structures, and not their own minima or saddles. HSE06's rVV10 has our DFT code's own fitted damping. RPBE has no dispersion. The periodic cell is neutral, with one guest, and the sheet free-standing, with no substrate, metal film or field. Energies are static, with no zero-point or thermal terms, and with collinear spin and no spin–orbit coupling.", "search": "The learned potential PET-MAD-S 1.6 proposed the structures: it dropped the atom on up to ten spots of each face (or of one, where they're alike) and put it at 16 random places in the sheet, all within 2.3 Å of the defect's middle, and relaxed 8 ways through, of which 3 had their minima relaxed in DFT. The minima and tops given here were then relaxed in r²SCAN+rVV10, with every atom free and the cell fixed, the tops by a climbing elastic band. The atom was also dropped into the widest channel in r²SCAN+rVV10 itself. The path is the lowest over all those hops, which may be joined through copies by symmetry. Hops that looked far lower than the highest weren't climbed. No path was tried on which the atom stays behind in place of one of the sheet's, so a lower route may exist.", "lab_check": "The barriers are unchecked, as we found no measured one for a metal's passage through a known opening. Against related measurements, mostly on supported sheets or bulk crystals, r²SCAN+rVV10 missed two of our marks. Taking a top under the free atom's energy plus 0.3 eV as passable, it gave 4 of 5 reported outcomes (3 of them inferred with DFT's help), but not the only one that was blocked, Au at bilayer silica. For K on graphene it gave a binding 46% (0.46 eV) stronger, and a height just over 7% lower, than those on graphite, against marks of 25% and 7%. It met our marks on 6 bond lengths in graphene's holes (1.2% off on average; 4 are EXAFS fits of N-doped carbon powders) and on adatoms' sites and magnetism (5 of 6 right, but not Co's site).", "known_errors": "The search can miss a lower path or minimum. A second one, with other random starts and twice the effort, moved 5 of 58 random cases' barriers by over 0.1 eV: one down by 0.4 eV (53%), and four up by 8 to 14%. Another learned potential led DFT to a barrier over 0.1 eV lower in 2 of 27 (by 4 to 5%), and to such a deeper minimum in 1 of 28 (by 7% of its binding). Cells about twice as large moved 10 barriers by 0.05 eV on average (1.5% of their mean, but 45% of the smallest), and their binding energies by up to 7%, though the cases that depend most on the k-mesh weren't among them. In 4 cases VASP, on the same structures, differed by up to 0.02 eV in the barrier (at most 8%) and up to 0.13 eV in the binding energy (29% of that one).", "definitions": "A minimum counts if the guest has pulled none of the sheet's atoms from its place and lies within 3.1 Å of the defect's axis, or else only where no other was found. A landing is the lowest such one that an atom dropped from that side relaxed into, which can lie within the sheet, or at which the proposed paths stopped at over 0.5 Å from the middle on that side, if the way from there has the same top. A barrier is the path's top over that landing, so it leaves out the energy to get away again afterwards. The binding energy is the free atom's and the empty sheet's, less that of the deepest minimum that counts, which needn't lie on the path. A height is over the sheet's middle plane, as that lies about the atom. The solid metal is hcp Re.", "doubts": ["Some of these results are doubtful; see the notes after them."], "empty_sheet": {"cell": "B48N48", "unstrained_lattice_constant_A": 2.499, "faces_are_alike": false, "widest_straight_channel_radius_to_the_nuclei_A": 1.58, "buckling_A": 2.12, "cell_moment_muB": {"r²SCAN+rVV10": 0.0, "HSE06+rVV10": 0.0, "rev-vdW-DF2": 0.0, "RPBE": 0.0}, "highest_filled_and_lowest_empty_level_from_the_upper_vacuum_eV": {"r²SCAN+rVV10": [-5.38, -2.06], "HSE06+rVV10": [-5.95, -1.81]}, "about": "The cell holds two opposed boundaries, 9.7 Å apart, and its sides were relaxed before the guest came. The second has the other element's like bonds, and the levels can be its."}, "free_atom_moment_muB": {"r²SCAN+rVV10": 5.0, "HSE06+rVV10": 5.0, "rev-vdW-DF2": 5.0, "RPBE": 5.0}, "outcome": "A trap lies on the path, out of which the atom has to climb about 2.7 eV in r²SCAN+rVV10, more than the barrier from above. On the way from below the atom meets a trap, out of which it has to climb about 3.0 eV in r²SCAN+rVV10, more than the barrier from that side. In r²SCAN+rVV10 the cell's moment is 5 μB at the upper landing and 3 at the top, so the barrier assumes that the spin changes freely on the way. In its deepest minimum the guest has opened a bond of the sheet, and pushed one N 1.5 Å from its site. That minimum still counts, as each atom keeps at least half of its bonds.", "energies": {"barrier_from_above_eV": {"r²SCAN+rVV10": 1.12, "HSE06+rVV10": 1.54, "rev-vdW-DF2": 0.84, "RPBE": 1.09}, "barrier_from_below_eV": {"r²SCAN+rVV10": 1.18, "HSE06+rVV10": 1.33, "rev-vdW-DF2": 0.65, "RPBE": 0.97}, "binding_energy_eV": {"r²SCAN+rVV10": 2.15, "HSE06+rVV10": 1.47, "rev-vdW-DF2": 2.41, "RPBE": 1.91}, "top_over_the_free_atom_eV": {"r²SCAN+rVV10": 0.83, "HSE06+rVV10": 1.27, "rev-vdW-DF2": 0.59, "RPBE": 1.27}, "top_over_the_deepest_minimum_eV": {"r²SCAN+rVV10": 2.98, "HSE06+rVV10": 2.74, "rev-vdW-DF2": 2.99, "RPBE": 3.18}, "deepest_minimum_over_the_solid_metal_eV": {"r²SCAN+rVV10": 5.81}, "top_over_the_solid_metal_eV": {"r²SCAN+rVV10": 8.78}, "deepest_minimum_over_an_adatom_on_the_perfect_sheet_eV": {"r²SCAN+rVV10": -1.93, "HSE06+rVV10": -1.26, "rev-vdW-DF2": -2.22, "RPBE": -2.08}, "top_over_an_adatom_on_the_perfect_sheet_eV": {"r²SCAN+rVV10": 1.05, "HSE06+rVV10": 1.48, "rev-vdW-DF2": 0.77, "RPBE": 1.1}}, "agreement": {"barrier_from_above": "The 4 functionals span 0.70 eV (62% of r²SCAN+rVV10's value), and agree on the sign.", "binding_energy": "The 4 functionals span 0.94 eV (44% of r²SCAN+rVV10's value), and agree on the sign.", "top_over_the_free_atom": "The 4 functionals span 0.68 eV (82% of r²SCAN+rVV10's value), and agree on the sign."}, "landing_from_above": {"height_A": 3.04, "nearest_neighbours_A": {"N": [3.19, 3.2], "B": [3.49, 3.5, 3.56]}, "guest_hirshfeld_moment_muB": 4.91, "guest_bader_charge_e": 0.04, "largest_move_of_a_sheet_atom_A": 0.03, "cell_moment_muB": {"r²SCAN+rVV10": 5.0, "HSE06+rVV10": 5.0, "rev-vdW-DF2": 5.0, "RPBE": 5.0}, "highest_filled_and_lowest_empty_level_from_the_upper_vacuum_eV": {"r²SCAN+rVV10": [-4.65, -2.79], "HSE06+rVV10": [-4.81, -2.17]}}, "landing_from_below": {"height_A": -2.26, "nearest_neighbours_A": {"B": [2.25]}, "guest_hirshfeld_moment_muB": 4.74, "guest_bader_charge_e": 0.27, "largest_move_of_a_sheet_atom_A": 0.36, "cell_moment_muB": {"r²SCAN+rVV10": 5.0, "HSE06+rVV10": 5.0, "rev-vdW-DF2": 5.0, "RPBE": 5.0}, "highest_filled_and_lowest_empty_level_from_the_upper_vacuum_eV": {"r²SCAN+rVV10": [-4.78, -2.81], "HSE06+rVV10": [-5.13, -2.94]}}, "deepest_minimum": {"height_A": -0.92, "nearest_neighbours_A": {"N": [1.9, 1.97, 2.08], "B": [2.0, 2.41, 2.51]}, "guest_hirshfeld_moment_muB": 0.83, "guest_bader_charge_e": 1.17, "sheet_bonds_opened": ["N–N from 1.43 to 2.59 Å", "B–N from 1.48 to 2.62 Å"], "largest_move_of_a_sheet_atom_A": 1.52, "cell_moment_muB": {"r²SCAN+rVV10": 1.0, "HSE06+rVV10": 1.0, "rev-vdW-DF2": 1.0, "RPBE": 1.0}, "highest_filled_and_lowest_empty_level_from_the_upper_vacuum_eV": {"r²SCAN+rVV10": [-4.59, -3.2], "HSE06+rVV10": [-5.17, -2.89]}}, "top_of_the_path": {"height_A": 2.32, "nearest_neighbours_A": {"N": [1.92]}, "guest_hirshfeld_moment_muB": 3.17, "guest_bader_charge_e": 0.28, "largest_move_of_a_sheet_atom_A": 0.74, "cell_moment_muB": {"r²SCAN+rVV10": 3.0, "HSE06+rVV10": 3.0, "rev-vdW-DF2": 3.0, "RPBE": 3.0}, "highest_filled_and_lowest_empty_level_from_the_upper_vacuum_eV": {"r²SCAN+rVV10": [-4.15, -2.87], "HSE06+rVV10": [-4.48, -2.66]}, "energy_of_bending_the_sheet_alone_eV": 1.52}, "path": {"about": "From above to below, in r²SCAN+rVV10. Energies count from the landing from above, and the images' include the smearing's entropy.", "steps": [{"minimum_eV": 0.0, "height_A": 3.04, "nearest_neighbours_A": {"N": [3.19, 3.2], "B": [3.49, 3.5, 3.56]}}, {"hop": "climbed", "top_eV": 0.21, "images_height_A": [3.04, 3.01, 2.46, 2.34, 2.36], "images_eV": [0.0, 0.01, 0.21, 0.19, 0.18], "images_cell_moment_muB": [5.0, 5.0, 5.0, 5.0, 5.0]}, {"minimum_eV": 0.18, "height_A": 2.36, "nearest_neighbours_A": {"B": [2.27]}}, {"hop": "climbed", "top_eV": 1.12, "images_height_A": [2.36, 2.32, 1.49, 1.47, 1.44, 0.86, 1.16, 0.3, -0.92], "images_eV": [0.18, 1.12, -0.21, -0.52, -0.55, -1.07, -0.51, -1.23, -1.86], "images_cell_moment_muB": [5.0, 3.0, 3.0, 3.0, 3.0, 1.0, 1.0, 1.0, 1.0], "its_dips_relaxed": [{"minimum_eV": -1.08, "height_A": 0.77, "nearest_neighbours_A": {"N": [1.93, 1.97, 1.98], "B": [2.07, 2.23]}}]}, {"minimum_eV": -1.86, "height_A": -0.92, "nearest_neighbours_A": {"N": [1.9, 1.97, 2.08], "B": [2.0, 2.41, 2.51]}}, {"hop": "climbed", "top_eV": 0.86, "images_height_A": [-0.92, -1.0, -1.3, -1.81, -1.83, -1.92, -1.92, -2.26], "images_eV": [-1.86, -1.82, -1.57, -1.45, -1.46, 0.86, 0.38, -0.06], "images_cell_moment_muB": [1.0, 1.0, 1.0, 3.0, 3.0, 3.0, 3.0, 5.0]}, {"minimum_eV": -0.06, "height_A": -2.26, "nearest_neighbours_A": {"B": [2.25]}}], "crosses_this_far_from_the_axis_A": 0.4}, "structures": {"about": "Cartesian positions in Å, from r²SCAN+rVV10, of the guest and of 24 of the sheet's atoms about its way.", "cell": [[13.253, 0.0, 0.0], [0.0, 19.338, 0.0], [0.0, 0.0, 14.0]], "empty": ["N -3.33 2.40 -0.68", "B -2.83 1.11 -0.91", "N -1.46 0.71 -0.86", "N 0.97 1.36 -0.62", "B -0.44 1.68 -0.63", "B -0.01 4.13 -0.19", "N -0.94 3.06 -0.43", "B -2.35 3.40 -0.40", "N 1.41 3.86 -0.24", "B 1.88 2.52 -0.53", "B -2.35 -3.40 -0.40", "N -0.94 -3.06 -0.43", "N 2.93 0.00 -1.04", "B 3.79 1.11 -0.91", "B -0.01 -4.13 -0.19", "N -1.46 -0.71 -0.86", "B -0.44 -1.68 -0.63", "N 0.97 -1.36 -0.62", "B 1.54 0.00 -0.78", "N 1.41 -3.86 -0.24", "B 1.88 -2.52 -0.53", "N -3.33 -2.40 -0.68", "B -2.83 -1.11 -0.91", "N -3.70 0.00 -1.04"], "landing_from_above": ["Re -1.78 0.02 2.21", "N -3.33 2.40 -0.70", "B -2.84 1.11 -0.94", "N -1.46 0.71 -0.89", "N 0.97 1.36 -0.63", "B -0.44 1.69 -0.64", "B -0.01 4.13 -0.19", "N -0.94 3.06 -0.44", "B -2.35 3.40 -0.41", "N 1.41 3.85 -0.24", "B 1.88 2.52 -0.53", "B -2.35 -3.40 -0.40", "N -0.94 -3.06 -0.44", "N 2.93 0.00 -1.04", "B 3.79 1.11 -0.91", "B -0.01 -4.13 -0.18", "N -1.46 -0.72 -0.89", "B -0.44 -1.69 -0.64", "N 0.97 -1.36 -0.63", "B 1.54 0.00 -0.78", "N 1.41 -3.85 -0.23", "B 1.88 -2.52 -0.52", "N -3.33 -2.40 -0.69", "B -2.84 -1.11 -0.93", "N -3.70 0.00 -1.07"], "landing_from_below": ["Re 0.60 0.69 -3.07", "N -3.32 2.40 -0.74", "B -2.84 1.11 -0.97", "N -1.45 0.71 -0.95", "N 0.97 1.39 -0.72", "B -0.44 1.71 -0.68", "B 0.00 4.14 -0.21", "N -0.94 3.07 -0.47", "B -2.36 3.41 -0.44", "N 1.41 3.86 -0.27", "B 1.88 2.54 -0.59", "B -2.35 -3.40 -0.32", "N -0.94 -3.06 -0.37", "N 2.94 -0.01 -1.24", "B 3.79 1.09 -1.01", "B 0.00 -4.13 -0.12", "N -1.46 -0.72 -0.87", "B -0.43 -1.70 -0.63", "N 0.97 -1.40 -0.68", "B 1.49 -0.04 -1.13", "N 1.41 -3.86 -0.19", "B 1.88 -2.53 -0.54", "N -3.32 -2.39 -0.60", "B -2.83 -1.11 -0.88", "N -3.70 -0.01 -1.05"], "deepest_minimum": ["Re -0.07 -0.09 -2.25", "N -3.26 2.39 -0.66", "B -2.75 1.13 -1.15", "N -1.34 1.08 -1.43", "N 1.02 1.75 -1.10", "B -0.42 2.08 -1.04", "B 0.04 4.35 -0.24", "N -0.91 3.33 -0.59", "B -2.34 3.49 -0.40", "N 1.46 4.07 -0.34", "B 1.96 2.79 -0.73", "B -2.44 -3.58 -0.69", "N -1.05 -3.48 -1.01", "N 2.88 0.06 -0.88", "B 3.79 1.15 -0.72", "B -0.04 -4.39 -0.57", "N -1.55 -1.39 -2.20", "B -0.62 -2.39 -1.78", "N 0.76 -1.99 -1.99", "B 1.53 0.37 -1.13", "N 1.37 -4.07 -0.74", "B 1.79 -2.77 -1.29", "N -3.36 -2.49 -0.96", "B -2.83 -1.28 -1.52", "N -3.58 -0.04 -1.26"], "top_of_the_path": ["Re -1.19 0.26 1.74", "N -3.32 2.32 -0.12", "B -2.84 1.02 -0.32", "N -1.42 0.66 -0.12", "N 0.96 1.38 -0.59", "B -0.41 1.72 -0.27", "B 0.00 4.16 -0.09", "N -0.93 3.08 -0.19", "B -2.35 3.38 -0.04", "N 1.41 3.88 -0.22", "B 1.87 2.55 -0.53", "B -2.36 -3.45 -0.72", "N -0.93 -3.14 -0.72", "N 2.92 0.02 -1.01", "B 3.79 1.12 -0.90", "B 0.00 -4.18 -0.40", "N -1.44 -0.79 -1.16", "B -0.45 -1.76 -0.86", "N 0.95 -1.38 -0.70", "B 1.51 0.00 -0.78", "N 1.40 -3.88 -0.39", "B 1.87 -2.53 -0.61", "N -3.33 -2.42 -0.99", "B -2.81 -1.11 -1.06", "N -3.66 0.00 -0.80"]}, "notes_on_the_results": {"doubts": ["The program couldn't confirm that the top is a first-order saddle."]}, "run_times": ["relaxation with r²SCAN+rVV10 in our DFT code (2 atoms): 4 s on 8 vCPUs (AMD EPYC).", "starting structures, relaxed by the learned potential PET-MAD-S 1.6 (96 atoms): 104 s on 4 vCPUs (AMD EPYC).", "relaxation with r²SCAN+rVV10 in our DFT code (96 atoms): 42 s on 16 vCPUs (AMD EPYC).", "r²SCAN+rVV10 relaxations in our DFT code, with searches for lower electronic states, 20 runs (96 to 97 atoms): 32 to 2,072 s each on 16 vCPUs (AMD EPYC, AMD EPYC 9755, Intel Xeon).", "a search for resting places and paths, by the learned potential PET-MAD-S 1.6 (97 atoms): 2,696 s on 8 vCPUs (AMD EPYC).", "r²SCAN+rVV10 climbing elastic band in our DFT code, with a search for lower electronic states at its top, 9 runs (97 atoms): 673 to 5,776 s each on 16 vCPUs (AMD EPYC, AMD EPYC 9755, Intel Xeon).", "single points in our DFT code, with searches for lower electronic states, by r²SCAN+rVV10, rev-vdW-DF2, RPBE, 6 runs (1 to 97 atoms): 37 to 383 s each on 16 vCPUs (AMD EPYC, AMD EPYC 9755, Intel Xeon).", "HSE06+rVV10 single point in our DFT code, started from r²SCAN+rVV10's, with searches for lower electronic states, 4 runs (97 atoms): 27 to 36 s each on one H100.", "single points in our DFT code, with searches for lower electronic states, by r²SCAN+rVV10 (96 atoms): 46 s on 16 vCPUs (AMD EPYC 9755).", "HSE06+rVV10 single point in our DFT code, started from r²SCAN+rVV10's, with searches for lower electronic states, 2 runs (1 to 96 atoms): 15 to 18 s each on one H200.", "r²SCAN+rVV10 relaxation of the solid metal in our DFT code (2 atoms): 11 s on 8 vCPUs (AMD EPYC)."]}